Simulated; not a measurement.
{"reaction": "AlH2(NHMe) → AlH + MeNH2", "what": "Reductive elimination of H–NHMe from dihydrido(methylamido)aluminium, in the gas", "ligands": {"NHMe": "methylamido"}, "about": "Each species is calculated as one uncharged molecule in vacuum, in its lowest form found, whatever its form in a real solid, liquid or vapour. Molecules are chosen to fill series, and some have never been made.", "series": ["Reductive elimination of H–NHMe from MH2(NHMe), in the gas", "Reductive elimination of H–X from AlH2X, in the gas"], "method": {"program": "The DFT code, in Gaussian basis sets, with all electrons and scalar relativity (X2C).", "structures": "Shapes, conformers and spins were searched with the learned potential OrbMol-v2. The lowest few of each spin were then relaxed in PBE0-D3(BJ), which also gave the harmonic vibrations. That used x2c-TZVPPall on C and H, and the energies' basis on other atoms.", "energies": "Single points on those structures, each with a search for lower electronic states, in x2c-TZVPPall (quadruple zeta from K on) with added diffuse functions, and with no counterpoise correction. Open shells are unrestricted, and so is a singlet where that lowers it. Each species has the spin that is lowest in ωB97M-V, which is the main method. ωB97M(2) is a double hybrid.", "CCSD(T)": "On restricted Hartree–Fock orbitals, in x2c-TZVPPall, plus MP2's change on going to x2c-QZVPPall with added diffuse functions. Hf to Hg instead have cc-pwCVTZ-PP and cc-pwCVQZ-PP, with core potentials. The valence is correlated, with any shells just under it, and the rest is frozen. It isn't extrapolated to a complete basis.", "thermal_terms": "An ideal gas at 1 bar, of rigid rotors with PBE0-D3(BJ)'s unscaled harmonic vibrations. The entropy of modes under about 100 cm⁻¹ is damped by Grimme's formula. Only one conformer counts, so entropies and free energies of floppy molecules are rough. All the methods share these terms, and the spin–orbit shift.", "charges_and_bond_orders": "Intrinsic charges and spin populations come from the DFT code's own form of intrinsic atomic orbitals, and bond orders are Wiberg–Mayer indices in similar orbitals.", "spin_orbit_coupling": "Only degenerate radicals' first-order lowering is counted, from their PBE0 orbitals, or for a free atom from the DFT code's built-in PBE atom."}, "check_against_measurements": "This reaction counts as unchecked, as the check had too few cases like it. On 16 measured enthalpies of reductive elimination (of H2, CH4, SiH4 or a halogen, mostly from groups 13 and 14), ωB97M-V is off by a mean of 11 kJ/mol (3.7%), and passes the marks that were set beforehand.", "check_of_the_search": "Of 139 random reactions that were searched again, with 2.5 times the effort and other random starts, 0 of 263 species and 2 of 32 saddles came out over 4 kJ/mol lower. The largest fall in a barrier was 41 kJ/mol (13%). The reaction enthalpies moved by a mean of 0.1 kJ/mol (0.04%). That leaves out 1 whose repeat hadn't ended.", "doubts": ["Some of these results are doubtful; see the notes after them."], "products_less_reactants": {"enthalpy_at_298_K_kJ_per_mol": {"ωB97M-V": 210.0, "PBE0-D3(BJ)": 214.8, "r²SCAN-D4": 236.5, "ωB97M(2)": 212.4, "CCSD(T)": 212.3}, "agreement": "The 5 values agree on its sign. They span 27 kJ/mol, or 13% of ωB97M-V's.", "its_parts_kJ_per_mol": {"ωB97M-V electronic energy": 205.4, "spin–orbit shift": 0.0, "PBE0-D3(BJ) zero-point energy": 0.6, "heating to 298 K": 3.9}, "PBE0-D3(BJ)_entropy_at_298_K_J_per_mol_K": 136, "ωB97M-V_Gibbs_energy_at_1_bar_kJ_per_mol": {"298 K": 169, "500 K": 142, "700 K": 116}, "D3(BJ)_dispersion's_part_of_PBE0's_value_kJ_per_mol": 4.6}, "barrier": {"path": "One step, in the reactant's spin, in which a hydrogen moves from the centre to the ligand, which leaves. No other mechanism was searched, and one may be faster.", "search": "It's the lowest found in 16 tries with the learned potential OrbMol-v2, refined in PBE0-D3(BJ). It was followed downhill to both sides in PBE0-D3(BJ) too.", "check_against_measurements": "This reaction counts as unchecked, as the check had too few cases like it. A check on 9 measured activation energies (of β-hydride elimination from alkyls of B, Al and Ga, and of the decay of SiH4, Si2H6 and GeH4) missed its marks, as only 5 gave a saddle in PBE0. With ωB97M-V added for such saddles, 9 of the same cases give one, and ωB97M-V is off by a mean of 10 kJ/mol (6.3%), and most on Si2H6, whose saddle lies under its products. Its changes between like molecules are 83% off, and too few are clear for a verdict.", "from_the_separate_reactants_to_the_saddle_without_tunnelling": {"enthalpy_at_298_K_kJ_per_mol": {"ωB97M-V": 286.9, "PBE0-D3(BJ)": 268.2, "r²SCAN-D4": 263.7, "ωB97M(2)": 289.8, "CCSD(T)": 278.5}, "agreement": "The 5 values agree on its sign. They span 26 kJ/mol, or 9% of ωB97M-V's.", "its_parts_kJ_per_mol": {"ωB97M-V electronic energy": 294.1, "spin–orbit shift": 0.0, "PBE0-D3(BJ) zero-point energy": -6.9, "heating to 298 K": -0.2}, "PBE0-D3(BJ)_entropy_at_298_K_J_per_mol_K": 6, "ωB97M-V_Gibbs_energy_at_1_bar_kJ_per_mol": {"298 K": 285, "500 K": 284, "700 K": 284}, "D3(BJ)_dispersion's_part_of_PBE0's_value_kJ_per_mol": -0.5}, "saddle_in_PBE0-D3(BJ)": {"imaginary_wavenumber_cm⁻¹": 1429, "breaking": [{"bond": "Al–H", "length_Å": 1.703, "order": 0.61}, {"bond": "Al–N", "length_Å": 1.896, "order": 0.89}], "forming": [{"bond": "N–H", "length_Å": 1.465, "order": 0.35}], "moving_hydrogen's_intrinsic_charge_e": 0.05, "centre's_intrinsic_charge_e": 0.38, "atoms_Å": "Al 0.000 0.000 0.000; H -0.238 -1.509 -0.752; H 0.944 0.300 1.277; C -0.900 -2.445 1.647; N -0.987 -1.537 0.507; H -1.835 -2.444 2.215; H -0.095 -2.113 2.301; H -0.697 -3.472 1.337; H -1.833 -1.696 -0.030"}}, "rates": {"method": "Transition-state theory for this one path, with no tunnelling or recrossing. It's capped where the step or its reverse would outrun the collisions of hard spheres 5 Å across. It's the forward rate alone, in the high-pressure limit, so a small molecule at a reactor's pressure can be far slower, and a surface far faster. The rates aren't checked against measurements, and an error of 10 kJ/mol changes one 8-fold at 300 °C. The methods share their entropies, whose error can be tenfold too, and isn't in the spread.", "200 °C": {"log10_of_the_rate_per_s": {"ωB97M-V": -18.4, "PBE0-D3(BJ)": -16.3, "r²SCAN-D4": -15.8, "ωB97M(2)": -18.7, "CCSD(T)": -17.5}, "spread_across_methods_in_powers_of_ten": 2.9, "in_ωB97M-V": {"set_by": "the saddle", "ΔH_kJ_per_mol": 286, "log10_of_the_prefactor_of_exp(−ΔH/RT)_per_s": 13.2}}, "300 °C": {"log10_of_the_rate_per_s": {"ωB97M-V": -12.8, "PBE0-D3(BJ)": -11.1, "r²SCAN-D4": -10.7, "ωB97M(2)": -13.1, "CCSD(T)": -12.1}, "spread_across_methods_in_powers_of_ten": 2.4, "in_ωB97M-V": {"set_by": "the saddle", "ΔH_kJ_per_mol": 286, "log10_of_the_prefactor_of_exp(−ΔH/RT)_per_s": 13.2}}, "400 °C": {"log10_of_the_rate_per_s": {"ωB97M-V": -8.9, "PBE0-D3(BJ)": -7.4, "r²SCAN-D4": -7.1, "ωB97M(2)": -9.1, "CCSD(T)": -8.2}, "spread_across_methods_in_powers_of_ten": 2.0, "in_ωB97M-V": {"set_by": "the saddle", "ΔH_kJ_per_mol": 285, "log10_of_the_prefactor_of_exp(−ΔH/RT)_per_s": 13.2}}}, "species": [{"species": "AlH2(NHMe)", "name": "dihydrido(methylamido)aluminium", "formula": "CH6AlN", "spin": "singlet", "starts_relaxed": {"by the learned potential": 24, "by DFT, until clearly higher": 1}, "in_PBE0-D3(BJ)": {"bonds_to_the_centre": [{"ligand": "H", "count": 2, "distances_Å": {"Al–H": 1.582}, "bond_order": 0.92, "relaxed_force_constant_N_per_m": 213, "ligand's_intrinsic_charge_e": -0.23}, {"ligand": "NHMe", "count": 1, "distances_Å": {"Al–N": 1.767}, "bond_order": 1.01, "relaxed_force_constant_N_per_m": 394, "ligand's_intrinsic_charge_e": -0.37}], "angles_degrees": {"H–Al–H": [125], "H–Al–N": [117, 118]}, "centre's_charge_e": {"intrinsic": 0.84, "Bader": 2.28}, "dipole_moment_D": 1.15, "highest_filled_level_eV": -6.9, "orbital_gap_eV": 6.11, "zero_point_energy_kJ_per_mol": 177.8, "entropy_at_298_K_J_per_mol_K": 292, "strongest_harmonic_infrared_bands_[cm⁻¹,km/mol]": [[559, 129], [593, 134], [780, 248], [1155, 91], [1930, 344]], "atoms_Å": "Al 0.000 0.000 0.000; H -0.202 0.529 -1.477; H 0.924 0.678 1.092; C -0.862 -2.142 1.749; N -0.874 -1.462 0.471; H -1.855 -2.178 2.211; H -0.202 -1.615 2.441; H -0.495 -3.171 1.669; H -1.473 -1.922 -0.197"}}, {"species": "AlH", "name": "aluminium monohydride", "formula": "HAl", "spin": "singlet", "spins_tried": ["singlet", "triplet"], "starts_relaxed": {"by the learned potential": 14, "by DFT, until clearly higher": 2}, "in_PBE0-D3(BJ)": {"bonds_to_the_centre": [{"ligand": "H", "count": 1, "distances_Å": {"Al–H": 1.665}, "bond_order": 0.94, "relaxed_force_constant_N_per_m": 153, "ligand's_intrinsic_charge_e": -0.26}], "centre's_charge_e": {"intrinsic": 0.26, "Bader": 0.78}, "dipole_moment_D": 0.12, "highest_filled_level_eV": -5.83, "orbital_gap_eV": 4.01, "zero_point_energy_kJ_per_mol": 9.8, "entropy_at_298_K_J_per_mol_K": 188, "strongest_harmonic_infrared_bands_[cm⁻¹,km/mol]": [[1635, 704]], "atoms_Å": "Al 0.000 0.000 0.000; H -1.273 0.524 0.938"}}, {"species": "MeNH2", "name": "methylamine", "formula": "CH5N", "smiles": "CN", "spin": "singlet"}], "notes_on_the_results": {"doubts": ["The DFT code warned of the saddle in ωB97M-V (changed spin), so that method's value is less sure.", "The DFT code warned of the saddle in ωB97M(2) (changed spin), so that method's value is less sure.", "The DFT code warned of the saddle in r²SCAN-D4 (changed spin, unstable start), so that method's value is less sure."]}, "run_times": ["search over shapes, conformers and spins, with the learned potential OrbMol-v2, 3 runs (2 to 9 atoms): 12 to 36 s each on 4 vCPUs (AMD EPYC, Intel Xeon).", "PBE0-D3(BJ) relaxations and vibrations, in the DFT code, 3 runs (2 to 9 atoms): 14 to 21 s each on 4 vCPUs (AMD EPYC).", "single points in four functionals, with PBE0's charges and bond orders, in the DFT code, 4 runs (2 to 9 atoms): 11 to 88 s each on 4 vCPUs (AMD EPYC).", "CCSD(T) in a triple-zeta basis, and MP2 in a quadruple-zeta one, in the DFT code, 2 runs (9 atoms): 19 to 23 s each on 8 vCPUs (AMD EPYC).", "CCSD(T) in a triple-zeta basis, and MP2 in a quadruple-zeta one, in the DFT code, 2 runs (2 to 7 atoms): 5 to 6 s each on 4 vCPUs (AMD EPYC).", "search for the saddle point, with the learned potential OrbMol-v2 (9 atoms): 85 s on 4 vCPUs (AMD EPYC).", "PBE0-D3(BJ) saddle search and vibrations, in the DFT code (9 atoms): 167 s on 4 vCPUs (AMD EPYC)."]}